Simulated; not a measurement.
{"formula": "Ti4Ni3Pd", "space_group": "R-3m", "property": "relaxed structure and formation energy", "method": {"name": "r²SCAN", "program": "dft", "known_error": "On magnetic metals in our tests, it missed measured formation enthalpies by 0.08 eV per atom and volumes by 2% on average. Its competing phases and elements may have used any of our builds. Put on one zero, their energies agreed within 0.13 meV per atom in nine of ten, but about one magnetic run in fifty ended in another state."}, "notes": ["A learned potential took the relaxation's first steps, and DFT finished it. No distortion of lower symmetry was looked for, except any that an order of spins or orbitals brings, so the crystal may be unstable against one.", "The hull is built from a list of measured and predicted phases of these elements, in the same method. Most of those were relaxed by a learned potential and then loosely by DFT, which in a few left the potential's cell as it was.", "In our tests the cohesive energies of 22 transition metals missed by 0.4 eV per atom on average, and a compound carries its elements' errors in proportion.", "The states at the Fermi level are averaged over about 0.1 eV.", "A label such as Ti1 counts that element's sites, in the structure's order.", "The formation energy is relative to ω-Ti (lower in r²SCAN than its usual form), ferromagnetic fcc Ni and fcc Pd (ferromagnetic in r²SCAN, unlike the real metal; the moments lower that metal by about 10 meV per Pd atom).", "Our list of phases has no other structure of this formula, so none was compared.", "r²SCAN can give a metal moments that are too large, or that the real one lacks, and can choose the wrong order."], "caution": "Some of these results are doubtful; see the notes after them.", "values": {"formation_energy_eV_per_atom": -0.358, "energy_above_hull_meV_per_atom": 82, "cohesive_energy_eV_per_atom": 4.96, "band_gap_eV": 0.0, "states_at_fermi_level_per_eV_per_atom": 1.07, "unenhanced_sommerfeld_coefficient_mJ_per_K2_per_mol_of_atoms": 2.51, "density_g_per_cm3": 7.03, "volume_Å3_per_atom": 14.0, "magnetic_order": "ferromagnetic", "kind_of_order_is_decided_in_this_method": false, "net_moment_μB_per_formula_unit": 2.42, "dimensions_of_bonding": 3, "is_polar": false, "nearest_neighbours_Å": {"Ti–Ni": 2.46, "Ti–Pd": 2.69}, "neighbours": {"Ti1": "5 Ni (1 at 2.46, 3 at 2.53 and 1 at 2.55 Å), 3 Pd at 2.69 Å and 6 Ti (3 at 3.03 and 3 at 3.23 Å)", "Ti2": "7 Ni (3 at 2.58, 1 at 2.70 and 3 at 2.79 Å), 1 Pd at 2.78 Å and 6 Ti (3 at 2.87 and 3 at 3.03 Å)", "Ni1": "8 Ti (2 at 2.46 and 6 at 2.58 Å) [cube]", "Ni2": "8 Ti at 2.53 to 2.79 Å and 3 Pd at 2.91 Å", "Pd": "8 Ti (6 at 2.69 and 2 at 2.78 Å) and 6 Ni at 2.91 Å"}, "shortest_distances_of_other_pairs_Å": {"Ni–Ni": 3.18}, "lowest_mixture_of_other_formulas": [{"formula": "TiNi", "space_group": "Cmcm", "share_of_atoms": 0.5, "formation_energy_eV_per_atom": -0.4, "structure_is_from": "the Materials Project"}, {"formula": "Ti2Ni2Pd", "space_group": "P4/mbm", "share_of_atoms": 0.312, "formation_energy_eV_per_atom": -0.498, "structure_is_from": "Alexandria"}, {"formula": "Ti2Pd", "space_group": "I4/mmm", "share_of_atoms": 0.188, "formation_energy_eV_per_atom": -0.453, "structure_is_from": "the Materials Project"}], "energy_above_that_mixture_meV_per_atom": 82}, "structure": {"cell": {"a": 4.301, "c": 20.963}, "sites": [["Ti", "6c", 0, 0, 0.1173], ["Ti", "6c", 0, 0, 0.3675], ["Ni", "3a", 0, 0, 0], ["Ni", "6c", 0, 0, 0.2389], ["Pd", "3b", 0, 0, 0.5]], "relaxed_in": "r²SCAN", "before_relaxation": {"source": "a calculated one from the Alexandria database", "space_group": "R-3m", "cell": {"a": 4.317, "c": 21.155}, "sites": [["Ti", "6c", 0, 0, 0.1184], ["Ti", "6c", 0, 0, 0.3692], ["Ni", "3a", 0, 0, 0], ["Ni", "6c", 0, 0, 0.2431], ["Pd", "3b", 0, 0, 0.5]]}}, "notes_on_the_results": {"notes": ["In a separate calculation of its elastic constants at 0 K, a strain lowered the structure's energy, so it came out mechanically unstable. These values are for it undistorted.", "The magnetic order is undecided, since the lowest states are too close to rank with confidence."]}, "run_times": {"relaxation_and_ground_state": ["The learned potential PET-OMat, first guess at the structure, which DFT may not use (8 atoms): 7 s on 4 vCPUs (Intel Xeon).", "r²SCAN single point, 5 runs (8 atoms): from 9 s (500 k-points, light settings) to 28 s (500 k-points, spin-polarised, light settings) on 4 vCPUs (AMD EPYC), summing to 86 s.", "r²SCAN single point, 9 runs (spin-polarised): from 12 s (8 atoms, 1,024 k-points, light settings) to 95 s (32 atoms, 256 k-points, light settings) on 16 vCPUs, summing to 4.5 min.", "r²SCAN relaxation (8 atoms, 392 k-points, spin-polarised, 5 steps): 15 s on 16 vCPUs (AMD EPYC).", "r²SCAN single point (16 atoms, 256 k-points, spin-polarised, light settings): 25 s on 16 vCPUs (AMD EPYC).", "r²SCAN single point with band energies (8 atoms, 864 k-points, bands at 213 k-points, spin-polarised): 23 s on 16 vCPUs (AMD EPYC).", "Together these used 95 vCPU-minutes."]}}